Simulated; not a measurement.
{"formula": "Pb3Zr2TiO9", "space_group": "Cm", "property": "surface energy and band edges", "of": {"face": "(1 1 -1)", "terminations": ["O, with Zr at 0.22 Å and Pb at 0.53 Å beneath it as cut", "O, with O at 0.14 Å and Pb at 0.28 Å beneath it as cut"]}, "method": {"name": "r²SCAN on a slab", "program": "dft"}, "notes": ["The cut breaks 5.6 Pb–O (2.40 to 2.48 Å), 5.6 Zr–O (2.18 Å) and 1.9 Ti–O (1.83 Å) bonds per nm², besides 11.2 Pb–O (2.92 to 2.99 Å) contacts, for the two new faces together.", "The slab's two sides differ, so its energy and stress are their means, and any pair of numbers is in the order of the terminations.", "The slab is bare and stoichiometric. A learned potential (PET-OMat) chose its cut.", "The values leave out spin–orbit coupling.", "The remaining notes are on the crystal's structure and ground state.", "In a wide-gap oxide of Ti, V, Nb, Ta, Mo or W, the gap in r²SCAN is typically 0 to 15% below the measured edge of absorption, by our tests.", "With spin–orbit coupling a gap in r²SCAN is usually too narrow, so it needn't be nearer the real one than the gap without."], "caution": "Some of these results are doubtful; see the notes after them.", "structure": {"cell": {"a": 5.96, "b": 5.84, "c": 12.179, "beta": 90.65}, "sites": [["Pb", "2a", 0, 0, 0], ["Pb", "2a", 0.0036, 0, 0.3425], ["Pb", "2a", 0.0024, 0, 0.6864], ["Zr", "2a", 0.4472, 0, 0.1843], ["Zr", "2a", 0.4486, 0, 0.5276], ["Ti", "2a", 0.4715, 0, 0.8564], ["O", "2a", 0.3997, 0, 0.0159], ["O", "2a", 0.403, 0, 0.7053], ["O", "2a", 0.4046, 0, 0.3602], ["O", "4b", 0.1586, 0.2517, 0.8633], ["O", "4b", 0.1656, 0.2363, 0.1965], ["O", "4b", 0.1679, 0.2369, 0.5393]], "relaxed_in": "r²SCAN", "starting_structure": "a calculated one from the Materials Project", "slab": {"atoms": 75, "thickness_A": 19.8, "surface_cell": {"a": 4.17, "b": 12.84, "gamma": 89.9}}}, "values": {"mean_surface_energy_J_per_m2": null, "ionisation_energy_eV": null, "electron_affinity_eV": null}, "ground_state": {"method": "r²SCAN", "program": "dft", "energy_above_hull_meV_per_atom": 32, "magnetic_order": "none"}, "notes_on_the_results": {"notes": ["As cut, the slab has an electric field inside, from a polar cut or from charge that passes between its sides, and it wasn't relaxed. Another termination of this face needn't have one. Such a field tilts a slab's levels, and makes its energy depend on its thickness. So its figures are unreliable, and none is given as a value."], "on_the_method": {"known_error": "None applies, since it gives no value."}}, "run_times": {"this_property": ["The learned potential PET-OMat, first guess at the structure, which DFT may not use (15 atoms): 15 s on 4 vCPUs (AMD EPYC).", "The learned potential PET-OMat, screening and relaxations of candidate slabs, 5 runs (at most 128 atoms): from 2.5 min (1 face) to 10 min (12 faces) on 16 vCPUs, summing to 23 min.", "r²SCAN single point, 27 runs: from 12 s (30 atoms, 36 k-points) to 18 min (150 atoms, 35 k-points, cell with vacuum) on 16 vCPUs, summing to 75 min.", "r²SCAN single point, 5 runs: from 20 s (15 atoms, 70 k-points) to 31 s (30 atoms, 32 k-points) on 4 vCPUs (AMD EPYC), summing to 1.9 min.", "r²SCAN relaxation in a fixed cell (45 atoms, 8 k-points, cell with vacuum, 8 steps): 48 s on 16 vCPUs (AMD EPYC).", "r²SCAN single point with band energies (15 atoms, 36 k-points, bands at 1 k-point): 11 s on 4 vCPUs (AMD EPYC).", "HSE06 single point with band energies (15 atoms, 36 k-points, bands at 3 k-points): 28 s on 16 vCPUs (AMD EPYC).", "Together these used 27 vCPU-hours.", "These runs were for 10 cuts of its faces together."]}}